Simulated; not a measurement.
{"formula": "C4H3N5", "space_group": "P2_1/c", "property": "electric field gradients and quadrupole couplings", "method": {"name": "r²SCAN+rVV10", "program": "dft", "known_error": "In our tests on 74 crystals, 83 quadrupole couplings of various elements lay typically 10% from the measured ones, and within 25% four times in five, though small ones can be far off."}, "notes": ["The gradients are for atoms at rest. Vzz is the tensor's principal value of largest size. A coupling is the size of eQVzz/h, for the isotope's tabulated quadrupole moment Q (Stone, IAEA, INDC(NDS)-0833, 2021). A site's number counts its element's sites in the structure's order.", "Our tests had no ²H, and no ¹⁴N in a molecule. Where water or a CH₃, NH₃ or NH₄ group turns, a measured coupling is an average, and can be far smaller.", "The remaining notes are on the crystal's structure and ground state.", "In a crystal of molecules, the gap in r²SCAN+rVV10 was typically 35 to 45% narrower than by G₀W₀ in our tests."], "caution": "Some of these results are doubtful; see the notes after them.", "values": {"sites": {"C1": {"Vzz_1e21_V_per_m2": 3.85, "asymmetry": 0.51}, "C2": {"Vzz_1e21_V_per_m2": -2.12, "asymmetry": 0.09}, "C3": {"Vzz_1e21_V_per_m2": 2.85, "asymmetry": 0.29}, "C4": {"Vzz_1e21_V_per_m2": -3.74, "asymmetry": 0.42}, "H1": {"Vzz_1e21_V_per_m2": 2.79, "asymmetry": 0.04, "isotope": "2H", "quadrupole_coupling_size_MHz": 0.193, "highest_NQR_line_MHz": 0.146}, "H2": {"Vzz_1e21_V_per_m2": 2.85, "asymmetry": 0.04, "isotope": "2H", "quadrupole_coupling_size_MHz": 0.197, "highest_NQR_line_MHz": 0.15}, "H3": {"Vzz_1e21_V_per_m2": 2.79, "asymmetry": 0.06, "isotope": "2H", "quadrupole_coupling_size_MHz": 0.193, "highest_NQR_line_MHz": 0.147}, "N1": {"Vzz_1e21_V_per_m2": -9.15, "asymmetry": 0.11, "Vzz_axis": "at 54° to its shortest bond (to C)", "isotope": "14N", "quadrupole_coupling_size_MHz": 4.52, "highest_NQR_line_MHz": 3.52}, "N2": {"Vzz_1e21_V_per_m2": -8.12, "asymmetry": 0.58, "Vzz_axis": "at 42° to its shortest bond (to C)", "isotope": "14N", "quadrupole_coupling_size_MHz": 4.01, "highest_NQR_line_MHz": 3.6}, "N3": {"Vzz_1e21_V_per_m2": -3.68, "asymmetry": 0.96, "Vzz_axis": "at 90° to its shortest bond (to N)", "isotope": "14N", "quadrupole_coupling_size_MHz": 1.82, "highest_NQR_line_MHz": 1.8}, "N4": {"Vzz_1e21_V_per_m2": -10.1, "asymmetry": 0.23, "Vzz_axis": "at 57° to its shortest bond (to N)", "isotope": "14N", "quadrupole_coupling_size_MHz": 5.01, "highest_NQR_line_MHz": 4.05}, "N5": {"Vzz_1e21_V_per_m2": 8.5, "asymmetry": 0.87, "Vzz_axis": "at 46° to its shortest bond (to N)", "isotope": "14N", "quadrupole_coupling_size_MHz": 4.2, "highest_NQR_line_MHz": 4.07}}}, "structure": {"cell": {"a": 6.793, "b": 5.462, "c": 13.068, "beta": 99.42}, "sites": [["C", "4e", 0.149, 0.2293, 0.4019], ["C", "4e", 0.214, 0.1306, 0.2446], ["C", "4e", 0.2329, 0.008, 0.4449], ["C", "4e", 0.3096, 0.6544, 0.8826], ["H", "4e", 0.09, 0.1414, 0.9521], ["H", "4e", 0.2386, 0.5293, 0.0265], ["H", "4e", 0.3798, 0.6726, 0.4064], ["N", "4e", 0.1385, 0.207, 0.8038], ["N", "4e", 0.2277, 0.1418, 0.1442], ["N", "4e", 0.2977, 0.5874, 0.782], ["N", "4e", 0.3184, 0.5653, 0.6234], ["N", "4e", 0.3624, 0.7079, 0.704]], "relaxed_in": "r²SCAN+rVV10", "starting_structure": "a measured one from the Crystallography Open Database"}, "ground_state": {"method": "r²SCAN+rVV10", "program": "dft", "energy_above_hull_meV_per_atom": 354, "magnetic_order": "none"}, "notes_on_the_results": {"notes": ["By Löwdin's projections, N1's p orbital along the axis of Vzz holds 1.61 electrons, and the two across it 1.14 each on average; N4's p orbital along the axis of Vzz holds 1.50 electrons, and the two across it 1.04 each on average; N5's p orbital along the axis of Vzz holds 0.91 electrons, and the two across it 1.35 each on average. These counts move charge from anions to cations, so they compare only between sites with like neighbours, and to about 0.03 electron. In our tests such counts followed large changes of a gradient, but not always those of about 10%.", "Where the asymmetry is near 1, Vzz's sign and axis say little.", "The remaining notes are on the crystal's structure and ground state.", "Its volume ends 7% smaller than in the measured structure from which it began. The calculation leaves out thermal and zero-point expansion."]}, "run_times": {"this_property": ["r²SCAN+rVV10 single point with electric field gradients (48 atoms, 105 k-points): 15 s on 16 vCPUs (AMD EPYC).", "r²SCAN+rVV10 single point (48 atoms, 105 k-points): 25 s on 16 vCPUs (AMD EPYC).", "Together these used 11 vCPU-minutes."]}}